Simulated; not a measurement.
{"material": "A free film of tetragonal (P4₂/nmc) ZrO2 with (001) faces, 6 layers of cations thick, at its crystal's own lattice, with 2 × (HCl taken up) on each face of the cell", "series": ["A free film of tetragonal (P4₂/nmc) ZrO2 with (001) faces, 6 layers of cations thick, at its crystal's own lattice, with both faces ended alike. What changes is the ending.", "A free film of a compound in the phase tetragonal (P4₂/nmc) with (001) faces, 6 layers of cations thick, at its crystal's own lattice, with 2 × (HCl taken up) on each face of the cell. What changes is the compound.", "A free film of ZrO2 with faces that come from the fluorite cube's {100}, 6 layers of cations thick, at its crystal's own lattice, with 2 × (HCl taken up) on each face of the cell. What changes is the phase and its face.", "A free film of tetragonal (P4₂/nmc) ZrO2 with (001) faces, 6 layers of cations thick, at its crystal's own lattice, with n × (HCl taken up) on each face of the cell. What changes is the number n."], "method": "Plane-wave PAW DFT in VASP 6.6.1, with static nuclei and a 600 eV cutoff, on a neutral periodic film of Zr12O24Cl4H4 with 14 Å of vacuum and a dipole correction. It was cut from the crystal's r²SCAN+rVV10 structure (indexed on a cell of 3.595, 3.595 and 5.204 Å at 90.0°, 90.0° and 90.0°), with a face of 5.084 × 5.084 Å at 90.0°. Energies are on a 2×2 k-mesh that is shifted off Γ. Levels are on a 2×2 one with Γ, which can miss a band's edge, and so are HSE06's energies, as differences from r²SCAN+rVV10's. One-shot HSE06 is HSE06's energy and levels on r²SCAN+rVV10's orbitals, without self-consistency. There is no vibrational energy, substrate or electrode. The learned potential PET-MAD, with an electrostatic term of ours, relaxed 483 arrangements of a face on 1 cut of the crystal, with the inside held, and then 20 whole films. It also relaxed 1 start made from the forms that like films take at another thickness or strain, in a smaller cell or in a like compound. With steps from PET-MAD, r²SCAN+rVV10 relaxed 2 structures, and this is the lowest that keeps the phase. The others ended -0.06 eV from it. No larger cell was searched, and no other phase unless this film or a like one fell into it. Every atom was free, with no symmetry. The other functionals' values are single points on that structure and on its crystal's. By our own marks, a film keeps its phase if at most a twentieth of its middle layers' bonds break, as few are new, and as vectors they lie within 0.3 Å of the crystal's on average, and keep 40% of the differences between their lengths. A bond that moves by over 1.2 Å counts as broken.", "known_errors": ["We have no measured energy for this sort of ending.", "The crystals' ionisation energies in HSE06, one-shot or self-consistent, against 9 from photoemission on oxides and GaN: 7% off on average (our mark is 10%), and 3 are too large in size; the changes between them are 71% off (mark 50%), and 24 of 27 go the right way. This missed our marks.", "A search with twice the effort, from another seed, found a lower form, by over 0.02 J/m², in 3 of 34 films with an ending or moved ions that keep their phase. The largest gain was 0.09 J/m², or 8% of their mean surface energy.", "The records give the forms so found, but a film with no such start may have missed as much.", "With hydrogen on the faces, the levels depend on which of several nearly tied arrangements is lowest. In 33 of our first 94 watered films with several forms, those within 0.1 eV of each other differed by over 0.5 eV in the vacuum's step, and by up to 1.9 eV, or 30% of an ionisation energy.", "In PBEsol, Quantum ESPRESSO's energies for each area differ from VASP's by 1.1% on average, in 82 of our bare films.", "On average over the 319 of our bare ZrO2 films that had both, one-shot HSE06 differs from self-consistent HSE06 by 0.2% in the energy for each area, +0.05 eV (+0.6%) in the ionisation energy and +0.12 eV (+2.4%) in the gap."], "doubts": ["Some of these results are doubtful; see the notes after them."], "thickness_at_the_crystal's_density_nm": 1.56, "r²SCAN+rVV10_phase": "Of the 48 bonds that its middle has as cut, it has broken 0, and it has made 0 new. As vectors they lie 0.02 Å from the crystal's, and have 100% of the differences between their lengths. The coordination there is 6.7. So it keeps its phase. It is only metastable, as another film that was found lies 0.06 eV a cell (5 meV per cation) lower in r²SCAN+rVV10, at the same lattice. Of the 48 bonds that that one's middle has as cut, it has broken 6, and it has made 0 new. As vectors they lie 0.48 Å from the crystal's, and have 144% of the differences between their lengths. The coordination there is 6.5. So it has left its phase, as it was cut. Of the compound's crystals that we calculated, each turned and strained to fit, the nearest to its middle is monoclinic (P2₁/c), with the atoms a root-mean-square 0.24 Å off, and the next is non-polar orthorhombic (Pbcn), at 0.27 Å. That is no close fit.", "energies": {"about": "The film's energy over that of its crystal and the gases, for the area of its two faces, so it's their mean. The cell takes up 4 HCl, as free molecules at 0 K.", "surface_energy_J_per_m2": {"r²SCAN+rVV10": -0.188, "r²SCAN": -0.16, "PBEsol": -0.2, "LDA": -0.488, "one-shot HSE06": -0.084, "HSE06": -0.088}, "the_compound's_usual_phase": "monoclinic (P2₁/c)", "the_film's_energy_over_that_phase's_crystal_and_the_gases_meV_per_cation": {"r²SCAN+rVV10": 10.2, "r²SCAN": 36.6, "PBEsol": 24.9, "LDA": -76.5, "one-shot HSE06": 74.2, "HSE06": 71.7}, "its_own_crystal's_part_of_that_meV_per_cation": {"r²SCAN+rVV10": 60.9, "r²SCAN": 79.8, "PBEsol": 78.7, "LDA": 54.7, "one-shot HSE06": 96.6, "HSE06": 95.3}, "coverage": "7.74 × (HCl taken up) per nm²", "energy_of_the_change_from_the_bare_film_eV": {"for": "each (HCl taken up)", "r²SCAN+rVV10": -1.482, "r²SCAN": -1.246, "PBEsol": -1.253, "LDA": -1.736, "one-shot HSE06": -1.091, "HSE06": -1.098, "methods_agree_on_the_sign": "yes"}}, "r²SCAN+rVV10_stress": {"about": "The film's stress beyond its crystal's, as the mean of its two faces. It's positive where a face would shrink, and x is along the cell's first axis.", "surface_stress_N_per_m": {"xx": -4.1, "yy": -4.09, "xy": -0.29}}, "levels_eV": {"the_top's_vacuum_over_the_bottom's": {"r²SCAN+rVV10": 0.0, "r²SCAN": 0.0, "PBEsol": 0.0, "LDA": 0.0, "HSE06": 0.0}, "about_the_edges": "Against the vacuum beside each face. The film's own edges are its last filled and first empty levels, wherever in the film they lie. The crystal's edges are those of the bulk, placed by the mean potential at the middle layers' cations, so they leave out surface states and confinement.", "the_film's_own_edges": {"r²SCAN+rVV10": {"top": {"ionisation_energy": 8.14, "electron_affinity": 4.56}, "bottom": {"ionisation_energy": 8.14, "electron_affinity": 4.55}, "gap": 3.58}, "one-shot HSE06": {"top": {"ionisation_energy": 8.78, "electron_affinity": 4.05}, "bottom": {"ionisation_energy": 8.78, "electron_affinity": 4.05}, "gap": 4.73}, "HSE06": {"top": {"ionisation_energy": 8.74, "electron_affinity": 4.19}, "bottom": {"ionisation_energy": 8.74, "electron_affinity": 4.19}, "gap": 4.55}}, "the_crystal's_edges": {"r²SCAN+rVV10": {"top": {"ionisation_energy": 9.22, "electron_affinity": 4.64}, "bottom": {"ionisation_energy": 9.22, "electron_affinity": 4.64}, "gap": 4.58}, "one-shot HSE06": {"top": {"ionisation_energy": 9.95, "electron_affinity": 4.14}, "bottom": {"ionisation_energy": 9.95, "electron_affinity": 4.14}, "gap": 5.8}, "HSE06": {"top": {"ionisation_energy": 9.99, "electron_affinity": 4.28}, "bottom": {"ionisation_energy": 9.99, "electron_affinity": 4.27}, "gap": 5.71}}, "change_in_the_crystal's_ionisation_energy_from_the_bare_film_as_the_faces'_mean": {"r²SCAN+rVV10": 1.1, "one-shot HSE06": 1.11, "HSE06": 1.13, "methods_agree_on_the_sign": "yes"}}, "r²SCAN+rVV10_structure": {"about": "Coordinations are Hoppe's effective ones, with their weighted bond lengths. An anion's charge is Bader's, with its hydrogens'. A face's anions are those down to 1.2 Å under its outer layer of cations.", "space_group_within_0.05_A": "Pmn2_1", "its_cut_leaves_two_like_faces": true, "the_crystal": {"coordination": 6.7, "bond_A": 2.156, "bader_charge_e": 2.69, "anions": ["8 O on 4 cations at 2.23 Å, -1.34 e"]}, "layers_of_cations_from_the_top": {"coordination": [6.2, 6.7, 6.7, 6.7, 6.7, 6.2], "bond_A": [2.183, 2.156, 2.157, 2.157, 2.156, 2.183], "bader_charge_e": [2.64, 2.69, 2.68, 2.68, 2.69, 2.64]}, "spacings_between_them_A": [2.57, 2.603, 2.603, 2.603, 2.569], "their_changes_from_the_crystal's_percent": [-1.2, 0.0, 0.1, 0.0, -1.3], "each_face's_anions_and_any_foreign_ones_inside": {"top": ["2 Cl on 1 cation at 2.49 Å, -0.66 e", "2 O on 4 cations at 2.22 Å, -1.33 e", "2 OH on 2 cations at 2.09 Å, -0.65 e"], "bottom": ["2 Cl on 1 cation at 2.49 Å, -0.66 e", "2 O on 4 cations at 2.22 Å, -1.33 e", "2 OH on 2 cations at 2.09 Å, -0.65 e"]}, "cell_A": [[5.084, 0.0, 0.0], [0.0, 5.084, 0.0], [0.0, 0.0, 31.5]], "fractional_positions": {"Cl": "0.6352 0.6357 0.7771; 0.1352 0.1357 0.7771; 0.6344 0.1364 0.2229; 0.1344 0.6364 0.2229", "H": "0.1093 0.6098 0.7608; 0.6094 0.1098 0.7608; 0.1087 0.1106 0.2391; 0.6087 0.6106 0.2391", "O": "0.6406 0.1411 0.7309; 0.1406 0.6411 0.7309; 0.7334 0.7339 0.6734; 0.2334 0.2339 0.6734; 0.2399 0.7404 0.6568; 0.7399 0.2404 0.6568; 0.2437 0.2445 0.5910; 0.7437 0.7445 0.5910; 0.2437 0.7446 0.5743; 0.7437 0.2446 0.5743; 0.2414 0.2418 0.5083; 0.7414 0.7418 0.5083; 0.2414 0.7419 0.4917; 0.7414 0.2419 0.4917; 0.7434 0.7450 0.4257; 0.2434 0.2450 0.4257; 0.2433 0.7450 0.4090; 0.7433 0.2450 0.4090; 0.2392 0.2411 0.3432; 0.7392 0.7411 0.3432; 0.2327 0.7346 0.3266; 0.7327 0.2346 0.3266; 0.1398 0.1417 0.2691; 0.6398 0.6417 0.2691", "Zr": "0.4881 0.4885 0.7055; 0.9881 0.9885 0.7055; 0.9889 0.4898 0.6240; 0.4889 0.9898 0.6240; 0.9908 0.9917 0.5413; 0.4908 0.4917 0.5413; 0.4904 0.9921 0.4587; 0.9904 0.4921 0.4587; 0.9885 0.9902 0.3760; 0.4885 0.4902 0.3760; 0.9873 0.4892 0.2945; 0.4873 0.9892 0.2945"}}, "notes_on_the_results": {"doubts": ["The bare film that its change counts from is only metastable, 0.03 J/m² over one that has left the phase, in r²SCAN+rVV10.", "No barrier towards the lower film was calculated, so this one may only rest on a shoulder on the way there."]}, "run_times": ["a crystal's r²SCAN+rVV10 relaxation in VASP, with steps from PET-MAD, 10 runs (12 to 24 atoms): 274 to 1,537 s each on 16 vCPUs (AMD EPYC, Intel Xeon).", "a search of the faces with the learned potential PET-MAD, 5 runs (36 to 44 atoms): 118 to 293 s each on 16 vCPUs (AMD EPYC, Intel Xeon).", "a film's r²SCAN+rVV10 relaxation in VASP, with steps from PET-MAD, 4 runs (36 to 44 atoms): 320 to 1,695 s each on 16 vCPUs (AMD EPYC, Intel Xeon).", "relaxations with the learned potential PET-MAD, 4 runs (36 to 44 atoms): 35 to 60 s each on 8 vCPUs (AMD EPYC, Intel Xeon).", "a film's single points in VASP, in r²SCAN+rVV10, r²SCAN, PBEsol and the LDA, with Bader's charges by critic2, 2 runs (36 to 44 atoms): 641 to 1,132 s each on 16 vCPUs (AMD EPYC).", "a film's one-shot HSE06 single point in VASP, after one in r²SCAN+rVV10, 2 runs (36 to 44 atoms): 509 to 607 s each on 16 vCPUs (AMD EPYC, Intel Xeon).", "a film's HSE06 single point in VASP, after one in r²SCAN+rVV10, 2 runs (36 to 44 atoms): 2,101 to 3,536 s each on 32 vCPUs (AMD EPYC).", "a crystal's single points in VASP, in r²SCAN+rVV10, r²SCAN, PBEsol and the LDA, with Bader's charges by critic2 (12 atoms): 151 s on 8 vCPUs (AMD EPYC).", "a crystal's one-shot HSE06 single point in VASP, after one in r²SCAN+rVV10, 3 runs (12 atoms): 97 to 197 s each on 8 vCPUs (AMD EPYC).", "a crystal's HSE06 single point in VASP, after one in r²SCAN+rVV10 (12 atoms): 714 s on 16 vCPUs (AMD EPYC).", "a crystal's single points in VASP, in r²SCAN+rVV10, r²SCAN, PBEsol and the LDA, with Bader's charges by critic2, 2 runs (12 atoms): 155 to 179 s each on 16 vCPUs (AMD EPYC).", "a crystal's HSE06 single point in VASP, after one in r²SCAN+rVV10, 2 runs (12 atoms): 952 to 1,148 s each on 32 vCPUs (AMD EPYC).", "a molecule's r²SCAN+rVV10 relaxation in VASP, and its single points in the other functionals (2 atoms): 239 s on 16 vCPUs (AMD EPYC).", "a crystal's r²SCAN+rVV10 relaxation in VASP, with steps from PET-MAD, 2 runs (12 atoms): 330 to 446 s each on 8 vCPUs (Intel Xeon)."]}